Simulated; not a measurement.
{"material": "amorphous Sc₀.₇Mg₀.₃O₀.₈₂N₀.₃₅ on monolayer WS₂", "family": "amorphous insulators on monolayer channels", "design": {"channel": "WS2", "host": "Sc", "guest": "Mg", "share": 0.3, "nitrogen": 0.3}, "what": "one periodic stack of amorphous Sc₀.₇Mg₀.₃O₀.₈₂N₀.₃₅ and monolayer WS₂, with two interfaces", "formula": "Mg18Sc42W12H8N22O52S24", "method": "A stack is periodic, with one perfect trigonal prismatic sheet of 12 formula units between the two faces of a film of the insulator. The film was melted and quenched alone by the learned potential PET-MAD, with every mass set to 25 u, and four hydrogens on each face, which extra anions balance (two H₂O in an oxide). Restraints kept it within 21 Å, the anions apart, and each hydrogen on an anion near its face. That potential, with D3's dispersion, laid the sheet on the film and set the stack's height. Then r²SCAN+rVV10 relaxed its atoms for up to about eight steps at Γ, and r²SCAN at one other k-point lined up the sheet and the film's middle by the potentials at their atoms. The insulator's edges are medians over 6 cells of the glass alone, which PET-MAD quenched and r²SCAN relaxed. They are from PBE0 with 1/ε∞ of exact exchange, in one snapshot of PET-MAD's zero-point and 300 K vibrations. The sheet is cut from the 2H crystal, as r²SCAN+rVV10 relaxes that. Its edges are the free sheet's in HSE06, each moved as spin–orbit coupling moves r²SCAN's. The code is our DFT code, but for the crystal, the spin–orbit shifts and the glass's ε∞, which are VASP's.", "check_against_measurements": {"summary": "This method failed its check, against 20 barriers for holes by photoemission on MoS₂ and WS₂ of one or more layers. A change of insulator was 1.31 eV off (root mean square), where 0.5 was allowed and predicting no change gives 1.28. The values were 1.0 eV off, and the worst, one each of TiO₂ and ZnO, 2.5 eV. Three changes of channel on silica were 0.95 eV off, against 0.57. Six conduction edges by internal photoemission were from 0.4 eV too low to 1.4 eV too high. These figures are from before hydrogen was tethered to the anions in the melt. The channel's gap, which the barrier for electrons subtracts, is unchecked, as are the density, the permittivity and the bonds.", "properties": {}}, "caveats": ["The barriers rest on the dipoles of the film's faces, which the potential and the assumed amount of hydrogen set, and the standard errors leave that out. The potential feels no long-range field, and nothing keeps a film unpolarised. So a stack's barriers are for the film's middle, between faces whose own can differ by 2 eV. An insulator that is grown on a sheet may meet it quite differently, and its screening of the sheet's gap isn't included.", "A stack has a gap if r²SCAN gives it over 0.3 eV at its one k-point. The others are averaged in, and the mean is unsound if they are the majority.", "By our own rule, a cell is partly crystallised if its cations' strongest Bragg peak is over half a perfect crystal's. Glassy ones have 0.15 to 0.4 of it, and some lie between.", "The hybrid's gaps of these glasses can miss those of real films by about 2 eV either way. Silica's is 9.9 eV against a measured 8.9 (Afanas'ev and Stesmans, 2000).", "The quick quench leaves defects in some films, such as molecules of water, or silicon with under four anions."], "this_stack": {"electron_barrier_ev": 2.178, "hole_barrier_ev": -0.079, "r2scan_gap_at_one_k_point_ev": 1.284}, "mean_of_all_stacks": {"electron_barrier_ev": 2.375, "hole_barrier_ev": -0.275, "percent_with_a_gap": 100.0}, "partly_crystallised": false, "strongest_bragg_peak_of_the_cations": 0.472, "closest_pair_across_without_hydrogen": {"atoms": "S–O", "angstrom": 2.68}, "hydrogens_on_no_anion": 0, "oxygens_with_two_or_more_hydrogens": 0, "quench_ps": 15.3, "structure_from_learned_potential": {"lattice_angstrom": [[10.97, 0.0, 0.0], [-5.485, 9.5, 0.0], [0.0, 0.0, 24.501]], "sites_fractional": [["W", 0.1673, 0.6504, 0.0669], ["S", 0.8325, 0.3161, 0.0019], ["S", 0.8322, 0.3173, 0.1299], ["W", 0.3341, 0.9838, 0.0655], ["S", 0.0007, 0.6493, 0.003], ["S", 0.9979, 0.6491, 0.1297], ["W", 0.1664, 0.1524, 0.0646], ["S", 0.8346, 0.8178, 0.0031], ["S", 0.8342, 0.818, 0.1299], ["W", 0.3328, 0.4844, 0.0658], ["S", 0.9986, 0.1508, 0.0015], ["S", 0.0013, 0.1518, 0.1295], ["W", 0.5006, 0.8179, 0.0665], ["S", 0.1665, 0.485, 0.0024], ["S", 0.1668, 0.4834, 0.1301], ["W", 0.5006, 0.3191, 0.0657], ["S", 0.1664, 0.9825, 0.0014], ["S", 0.1678, 0.9874, 0.1276], ["W", 0.6673, 0.6519, 0.066], ["S", 0.3346, 0.3193, 0.0014], ["S", 0.3328, 0.3178, 0.1287], ["W", 0.834, 0.9851, 0.0664], ["S", 0.5002, 0.6516, 0.0024], ["S", 0.5001, 0.65, 0.13], ["W", 0.667, 0.1502, 0.0663], ["S", 0.333, 0.8165, 0.0024], ["S", 0.3342, 0.8187, 0.1302], ["W", 0.8325, 0.4833, 0.0655], ["S", 0.502, 0.1523, 0.0029], ["S", 0.4998, 0.1516, 0.129], ["W", 0.0002, 0.817, 0.066], ["S", 0.6671, 0.486, 0.002], ["S", 0.6685, 0.4867, 0.1283], ["W", 0.0, 0.3173, 0.0659], ["S", 0.6669, 0.9835, 0.0027], ["S", 0.667, 0.9848, 0.1304], ["N", 0.0143, 0.0141, 0.3642], ["Sc", 0.7417, 0.1021, 0.621], ["O", 0.9578, 0.4864, 0.5112], ["O", 0.8413, 0.0597, 0.6914], ["Sc", 0.936, 0.9426, 0.6393], ["Mg", 0.1944, 0.9393, 0.7676], ["Sc", 0.0786, 0.9124, 0.3071], ["O", 0.4421, 0.609, 0.5962], ["N", 0.3039, 0.4333, 0.3197], ["Mg", 0.8594, 0.789, 0.5155], ["O", 0.5258, 0.4433, 0.781], ["Sc", 0.236, 0.1703, 0.6898], ["Sc", 0.5513, 0.549, 0.6494], ["Sc", 0.0948, 0.9939, 0.4395], ["N", 0.9924, 0.6066, 0.6485], ["O", 0.7931, 0.4692, 0.3793], ["N", 0.0774, 0.9844, 0.8246], ["Mg", 0.7686, 0.7963, 0.4014], ["O", 0.3674, 0.0829, 0.8867], ["Mg", 0.7613, 0.9986, 0.4975], ["Sc", 0.9788, 0.0358, 0.763], ["O", 0.6153, 0.1395, 0.5684], ["O", 0.852, 0.6286, 0.7883], ["O", 0.1419, 0.2534, 0.7455], ["O", 0.1085, 0.2694, 0.4192], ["O", 0.5235, 0.0765, 0.2794], ["Sc", 0.1695, 0.8225, 0.5377], ["N", 0.2438, 0.697, 0.5655], ["O", 0.9218, 0.2797, 0.5978], ["O", 0.262, 0.525, 0.8001], ["O", 0.1802, 0.4788, 0.6449], ["O", 0.6934, 0.9332, 0.3928], ["Sc", 0.5132, 0.9041, 0.4396], ["Sc", 0.017, 0.1705, 0.5515], ["O", 0.5348, 0.3496, 0.2158], ["O", 0.7642, 0.6409, 0.4551], ["Mg", 0.9837, 0.642, 0.2402], ["O", 0.2807, 0.8602, 0.8235], ["Sc", 0.4078, 0.1031, 0.3382], ["O", 0.4139, 0.1738, 0.6663], ["O", 0.3022, 0.1659, 0.4122], ["Sc", 0.4755, 0.0451, 0.8264], ["O", 0.3662, 0.3908, 0.6784], ["O", 0.7419, 0.8196, 0.8832], ["N", 0.6871, 0.4744, 0.6854], ["N", 0.8425, 0.2047, 0.4663], ["Mg", 0.7742, 0.3026, 0.5272], ["Sc", 0.6524, 0.853, 0.7105], ["N", 0.2847, 0.8055, 0.7025], ["O", 0.8275, 0.455, 0.2679], ["Sc", 0.6364, 0.7997, 0.584], ["Sc", 0.583, 0.2822, 0.6178], ["Sc", 0.2858, 0.3947, 0.5996], ["N", 0.0556, 0.5454, 0.4053], ["Sc", 0.265, 0.708, 0.7755], ["Sc", 0.0524, 0.3782, 0.7987], ["Sc", 0.9612, 0.4592, 0.331], ["N", 0.463, 0.776, 0.3037], ["Mg", 0.035, 0.2854, 0.6733], ["Sc", 0.412, 0.3532, 0.2707], ["O", 0.8543, 0.2402, 0.3482], ["O", 0.6328, 0.6297, 0.3561], ["Mg", 0.1798, 0.9101, 0.8817], ["Sc", 0.8984, 0.1092, 0.3967], ["Sc", 0.6364, 0.2828, 0.2564], ["O", 0.6632, 0.2458, 0.7943], ["Sc", 0.3591, 0.4543, 0.7549], ["Sc", 0.4377, 0.6217, 0.3624], ["Mg", 0.4405, 0.0105, 0.6912], ["O", 0.0015, 0.7387, 0.8886], ["O", 0.5514, 0.8896, 0.6382], ["O", 0.8795, 0.1327, 0.806], ["Mg", 0.8914, 0.8013, 0.8446], ["O", 0.9579, 0.3894, 0.8639], ["Sc", 0.3919, 0.6294, 0.5002], ["Sc", 0.9077, 0.5765, 0.4474], ["Sc", 0.5515, 0.2951, 0.7412], ["O", 0.1575, 0.8432, 0.2341], ["Sc", 0.5918, 0.4698, 0.5201], ["N", 0.5407, 0.3343, 0.3268], ["Sc", 0.7214, 0.2547, 0.4063], ["O", 0.6936, 0.6548, 0.5612], ["N", 0.83, 0.9916, 0.5749], ["N", 0.1271, 0.1782, 0.6201], ["Sc", 0.6986, 0.6282, 0.7491], ["Mg", 0.2731, 0.3056, 0.4712], ["Sc", 0.9343, 0.5622, 0.8523], ["N", 0.5587, 0.8437, 0.5132], ["Sc", 0.2081, 0.7535, 0.4127], ["O", 0.5889, 0.956, 0.7703], ["Mg", 0.7461, 0.5575, 0.3123], ["O", 0.1159, 0.596, 0.2811], ["O", 0.7752, 0.8446, 0.7775], ["N", 0.4403, 0.3369, 0.5734], ["O", 0.8905, 0.9403, 0.4635], ["O", 0.7364, 0.4367, 0.571], ["O", 0.1613, 0.1154, 0.5098], ["Mg", 0.1372, 0.8254, 0.6554], ["Mg", 0.5972, 0.9836, 0.329], ["N", 0.365, 0.7025, 0.4253], ["N", 0.2506, 0.1379, 0.285], ["O", 0.5017, 0.6455, 0.7201], ["N", 0.5365, 0.0789, 0.3953], ["Sc", 0.3282, 0.693, 0.6412], ["O", 0.6306, 0.0577, 0.8762], ["N", 0.7424, 0.755, 0.6629], ["O", 0.3888, 0.1029, 0.7634], ["Sc", 0.7119, 0.9578, 0.8376], ["Mg", 0.7568, 0.2616, 0.8732], ["Sc", 0.1952, 0.2188, 0.3541], ["O", 0.3501, 0.9401, 0.4852], ["Sc", 0.9116, 0.5206, 0.7209], ["N", 0.4573, 0.4916, 0.4594], ["Mg", 0.4518, 0.9387, 0.5574], ["Mg", 0.4419, 0.1351, 0.4565], ["O", 0.9338, 0.3446, 0.7267], ["O", 0.6463, 0.1707, 0.6807], ["O", 0.7385, 0.4283, 0.8862], ["O", 0.1794, 0.3915, 0.5247], ["Sc", 0.2825, 0.7878, 0.2829], ["N", 0.2322, 0.8794, 0.3462], ["O", 0.6231, 0.3264, 0.4657], ["O", 0.9106, 0.7312, 0.2916], ["N", 0.0774, 0.96, 0.7025], ["Sc", 0.7558, 0.1638, 0.7467], ["O", 0.0599, 0.7915, 0.4618], ["O", 0.9875, 0.817, 0.5809], ["Sc", 0.0518, 0.5082, 0.5897], ["O", 0.2864, 0.9627, 0.5937], ["Sc", 0.0489, 0.3976, 0.4596], ["Sc", 0.8268, 0.6176, 0.6177], ["O", 0.0582, 0.577, 0.7828], ["Sc", 0.5884, 0.458, 0.4039], ["Mg", 0.2741, 0.1308, 0.5765], ["H", 0.2413, 0.4643, 0.2997], ["H", 0.5075, 0.7557, 0.2706], ["H", 0.1819, 0.8954, 0.2003], ["H", 0.2539, 0.1101, 0.2454], ["H", 0.7305, 0.8051, 0.922], ["H", 0.1225, 0.0772, 0.8459], ["H", 0.6562, 0.4306, 0.8743], ["H", 0.4128, 0.1336, 0.9195]]}, "structure_after_r2scan": {"lattice_angstrom": [[10.97, 0.0, 0.0], [-5.485, 9.5, 0.0], [0.0, 0.0, 24.501]], "sites_fractional": [["W", 0.1787, 0.6361, 0.0632], ["S", 0.8435, 0.3026, 0.9982], ["S", 0.8449, 0.3029, 0.1265], ["W", 0.3466, 0.9704, 0.062], ["S", 0.012, 0.6352, 0.9992], ["S", 0.0099, 0.6345, 0.1272], ["W", 0.178, 0.1383, 0.0608], ["S", 0.8465, 0.8027, 0.9996], ["S", 0.846, 0.8036, 0.1273], ["W", 0.3447, 0.4699, 0.062], ["S", 0.0097, 0.1362, 0.9974], ["S", 0.0131, 0.1379, 0.1261], ["W", 0.512, 0.8034, 0.0629], ["S", 0.1782, 0.4708, 0.9981], ["S", 0.1783, 0.4686, 0.1266], ["W", 0.5121, 0.304, 0.0625], ["S", 0.1775, 0.9679, 0.9981], ["S", 0.1796, 0.9737, 0.1244], ["W", 0.679, 0.6368, 0.0631], ["S", 0.3464, 0.3048, 0.9973], ["S", 0.3436, 0.3027, 0.1255], ["W", 0.8456, 0.9701, 0.0629], ["S", 0.5127, 0.6375, 0.9987], ["S", 0.511, 0.6357, 0.1269], ["W", 0.6781, 0.1361, 0.0627], ["S", 0.3451, 0.8024, 0.9984], ["S", 0.346, 0.8042, 0.1269], ["W", 0.8439, 0.4695, 0.0623], ["S", 0.5135, 0.1374, 0.9984], ["S", 0.5119, 0.1374, 0.1266], ["W", 0.0116, 0.802, 0.0628], ["S", 0.678, 0.4713, 0.9986], ["S", 0.6788, 0.4702, 0.1264], ["W", 0.0116, 0.3033, 0.0619], ["S", 0.6786, 0.9696, 0.9989], ["S", 0.6788, 0.97, 0.127], ["N", 0.0149, 0.0124, 0.3669], ["Sc", 0.737, 0.103, 0.6217], ["O", 0.962, 0.493, 0.5122], ["O", 0.8304, 0.0606, 0.6921], ["Sc", 0.9261, 0.9454, 0.6414], ["Mg", 0.1893, 0.9333, 0.7639], ["Sc", 0.0782, 0.9126, 0.3087], ["O", 0.4351, 0.6122, 0.5988], ["N", 0.303, 0.4296, 0.3225], ["Mg", 0.8558, 0.797, 0.5196], ["O", 0.537, 0.4768, 0.7758], ["Sc", 0.2318, 0.1751, 0.6938], ["Sc", 0.5504, 0.5361, 0.6403], ["Sc", 0.0957, 0.9952, 0.4431], ["N", 0.997, 0.6112, 0.6464], ["O", 0.787, 0.4706, 0.3788], ["N", 0.0725, 0.9859, 0.823], ["Mg", 0.765, 0.7949, 0.4051], ["O", 0.3614, 0.0948, 0.8845], ["Mg", 0.7531, 0.9999, 0.497], ["Sc", 0.9697, 0.0395, 0.7634], ["O", 0.6132, 0.1422, 0.5677], ["O", 0.8675, 0.6458, 0.7858], ["O", 0.1334, 0.2576, 0.7455], ["O", 0.1089, 0.2689, 0.4214], ["O", 0.5244, 0.0764, 0.2821], ["Sc", 0.1675, 0.8206, 0.5384], ["N", 0.2464, 0.6971, 0.5653], ["O", 0.9167, 0.2804, 0.597], ["O", 0.2555, 0.5198, 0.8082], ["O", 0.176, 0.4803, 0.6486], ["O", 0.694, 0.9351, 0.3995], ["Sc", 0.5006, 0.895, 0.4403], ["Sc", 0.0135, 0.168, 0.5509], ["O", 0.5245, 0.3403, 0.2147], ["O", 0.7638, 0.6476, 0.4593], ["Mg", 0.9878, 0.6403, 0.242], ["O", 0.2853, 0.8679, 0.8233], ["Sc", 0.4055, 0.099, 0.3411], ["O", 0.403, 0.1779, 0.659], ["O", 0.3037, 0.1643, 0.4134], ["Sc", 0.4715, 0.057, 0.8231], ["O", 0.3733, 0.4005, 0.6811], ["O", 0.7437, 0.8336, 0.8846], ["N", 0.6935, 0.4765, 0.6831], ["N", 0.8476, 0.2107, 0.4687], ["Mg", 0.7844, 0.3056, 0.5306], ["Sc", 0.6291, 0.8528, 0.713], ["N", 0.271, 0.8178, 0.7052], ["O", 0.8238, 0.4552, 0.2673], ["Sc", 0.6263, 0.7996, 0.5865], ["Sc", 0.5867, 0.2859, 0.6165], ["Sc", 0.2779, 0.3975, 0.6028], ["N", 0.0446, 0.5414, 0.4056], ["Sc", 0.2798, 0.7153, 0.7748], ["Sc", 0.05, 0.3807, 0.8001], ["Sc", 0.9529, 0.4526, 0.3321], ["N", 0.4625, 0.7766, 0.3156], ["Mg", 0.0286, 0.286, 0.6746], ["Sc", 0.4042, 0.3488, 0.2708], ["O", 0.8463, 0.2333, 0.3496], ["O", 0.6335, 0.6296, 0.3579], ["Mg", 0.1791, 0.9184, 0.8778], ["Sc", 0.9002, 0.1099, 0.3997], ["Sc", 0.6303, 0.2825, 0.2594], ["O", 0.6555, 0.2562, 0.7922], ["Sc", 0.3589, 0.4759, 0.7545], ["Sc", 0.4306, 0.6081, 0.373], ["Mg", 0.4288, 0.0179, 0.6863], ["O", 0.003, 0.7474, 0.8906], ["O", 0.5409, 0.8957, 0.6384], ["O", 0.8723, 0.1381, 0.8061], ["Mg", 0.8886, 0.8077, 0.846], ["O", 0.95, 0.3951, 0.8639], ["Sc", 0.3738, 0.6324, 0.5088], ["Sc", 0.8988, 0.5746, 0.4494], ["Sc", 0.5486, 0.312, 0.7394], ["O", 0.1668, 0.8351, 0.234], ["Sc", 0.5925, 0.4792, 0.5165], ["N", 0.5333, 0.3304, 0.3254], ["Sc", 0.7226, 0.2545, 0.4099], ["O", 0.6883, 0.656, 0.5645], ["N", 0.8234, 0.9912, 0.5758], ["N", 0.122, 0.1821, 0.6223], ["Sc", 0.7162, 0.6446, 0.7441], ["Mg", 0.2742, 0.3098, 0.4736], ["Sc", 0.9438, 0.5756, 0.8501], ["N", 0.5515, 0.8449, 0.5151], ["Sc", 0.1966, 0.7493, 0.415], ["O", 0.5817, 0.967, 0.7725], ["Mg", 0.7489, 0.5661, 0.312], ["O", 0.1135, 0.5893, 0.2835], ["O", 0.763, 0.8476, 0.7777], ["N", 0.4461, 0.3563, 0.5753], ["O", 0.8954, 0.9505, 0.4674], ["O", 0.7365, 0.4399, 0.5684], ["O", 0.1679, 0.1216, 0.513], ["Mg", 0.1292, 0.8332, 0.6538], ["Mg", 0.6041, 0.9905, 0.333], ["N", 0.3461, 0.6909, 0.4316], ["N", 0.2453, 0.1336, 0.2865], ["O", 0.432, 0.6751, 0.7239], ["N", 0.5374, 0.0804, 0.3987], ["Sc", 0.3239, 0.6982, 0.6487], ["O", 0.6264, 0.0718, 0.876], ["N", 0.7145, 0.7496, 0.6671], ["O", 0.3788, 0.1168, 0.7595], ["Sc", 0.7056, 0.9679, 0.8384], ["Mg", 0.7478, 0.2753, 0.8685], ["Sc", 0.1965, 0.2174, 0.357], ["O", 0.3437, 0.937, 0.4859], ["Sc", 0.923, 0.5298, 0.7205], ["N", 0.4542, 0.4915, 0.4548], ["Mg", 0.4482, 0.9379, 0.5595], ["Mg", 0.4413, 0.1348, 0.4594], ["O", 0.9288, 0.3479, 0.727], ["O", 0.6375, 0.1733, 0.6799], ["O", 0.7396, 0.4477, 0.8813], ["O", 0.1798, 0.3975, 0.5274], ["Sc", 0.2824, 0.7799, 0.2886], ["N", 0.23, 0.8775, 0.3487], ["O", 0.6216, 0.3312, 0.465], ["O", 0.9119, 0.7348, 0.2872], ["N", 0.0675, 0.964, 0.7026], ["Sc", 0.7491, 0.1706, 0.7458], ["O", 0.0555, 0.7903, 0.4635], ["O", 0.9825, 0.821, 0.5842], ["Sc", 0.0566, 0.5107, 0.5894], ["O", 0.2834, 0.9615, 0.5946], ["Sc", 0.052, 0.4034, 0.46], ["Sc", 0.829, 0.6143, 0.6156], ["O", 0.067, 0.5825, 0.7823], ["Sc", 0.5823, 0.4484, 0.4009], ["Mg", 0.2807, 0.1394, 0.582], ["H", 0.2415, 0.4647, 0.3044], ["H", 0.5143, 0.7523, 0.2863], ["H", 0.199, 0.8974, 0.2031], ["H", 0.2641, 0.1044, 0.249], ["H", 0.7289, 0.8172, 0.9231], ["H", 0.1227, 0.0837, 0.8408], ["H", 0.6628, 0.4584, 0.8683], ["H", 0.3904, 0.1786, 0.9055]]}, "definitions": "The barrier for holes is the channel's valence edge less the insulator's, and that for electrons is the insulator's conduction edge less the channel's. By our own rule, the glass's valence edge passes over one filled level for every 20 anions, which in oxides usually puts it 0.2 to 0.7 eV under the highest, and with nitrogen can put it further. Its conduction edge passes over up to as many empty levels that are spread over fewer than ten atoms.", "run_times": ["r²SCAN and HSE06 on the channel in our DFT code, 2 runs (3 to 12 atoms): 22 to 28 s each on 16 vCPUs (AMD EPYC, Intel Xeon).", "melt, quench and vibrations of the glass with PET-MAD, 6 runs (115 atoms): 1,819 to 2,523 s each on 4 vCPUs (AMD EPYC).", "r²SCAN relaxation of the glass in our DFT code, 6 runs (115 atoms): 99 to 1,086 s each on 16 vCPUs (AMD EPYC, Intel Xeon).", "levels of the glass in our DFT code, once with HSE06 and twice with dielectric-dependent PBE0, 6 runs (115 atoms): 257 to 547 s each on 16 vCPUs (AMD EPYC).", "melt and quench of the film with PET-MAD, 16 runs (142 atoms): 1,561 to 2,789 s each on 4 vCPUs (AMD EPYC).", "relaxation of the sheet on the film with PET-MAD and D3, 16 runs (178 atoms): 333 to 704 s each on 4 vCPUs (AMD EPYC).", "r²SCAN+rVV10 relaxation of the stack in our DFT code, 16 runs (178 atoms): 73 to 138 s each on 16 vCPUs (AMD EPYC, Intel Xeon)."]}